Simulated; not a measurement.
{"material": "amorphous Ge₂₁Se₄₂S₃₇", "family": "infrared chalcogenide glasses", "design": {"base": "Se", "second": "Ge", "second_percent": 21, "third": "S", "third_percent": 37, "fourth": null, "fourth_percent": 0}, "nominal_atomic_percent": {"Ge": 21.0, "S": 37.0, "Se": 42.0}, "method": "One cell of this glass, which learned potentials quenched from the melt and DFT then relaxed. One cell's values scatter about the glass's. The melts were cooled under a load, which was chosen to bring six trial glasses near their measured densities. So fast a quench leaves more disorder than a real glass has, and the composition may really crystallise or unmix. VASP then calculated the cells in r²SCAN+rVV10 at one k-point, without spin. A cell counts as relaxed if no force is over 0.15 eV/Å. A learned potential proposes how the ions follow a strain or a field, and directions in which it slides are pinned. That can leave one cell's modulus a fifth too high. The moduli are Voigt's averages, an upper bound. Neighbours are counted within 0.4 Å of the sum of their covalent radii but not across four-membered rings, and their means are over the atoms. The mean bond length averages each kind of bond's median. The formation energy is from the elements' crystals and molecules, whose runs had their own cutoff and k-meshes, with no correction. The electrons' responses are plain r²SCAN's. The spectrum is of independent electrons on a finer mesh, with the empty bands raised by HSE06's shift. Tauc's line is fitted where α is 100,000 to 400,000 per cm. The index is at 1550 nm, from that spectrum alone. The index leaves out the defects' absorption, below the Tauc gap or under 0.25 eV in r²SCAN. A nearly gapless cell's index can be a fifth from the others'.", "check_against_measurements": {"summary": "Against measurements on chalcogenide films and glasses, this method's mean error, and its root-mean-square error in a change, were: density 3% low and 4% (32 cases, and 1 with no value); Young's modulus 14% low and 20% (32 cases); index 7% high and 11% (18 cases); dielectric constant κ 4% high and 24% (8 cases, and 2 with no value); Tauc gap 22% low and 29% (27 cases). Over amorphous materials of all sorts, they were 1% high and 2% for 50 bond lengths, and 1% high and 13% for 53 coordination numbers. Between like materials the Tauc gap did no better than predicting no change. There were too few cases to judge dielectric constant κ. No formation energy or thermal conductivity was compared.", "properties": {"density": {"bar": "met", "least_change_taken_as_resolved": "10%"}, "Young's modulus": {"bar": "missed, with an error in a change of 20%, against a bar of 13% and 44% for predicting no change", "least_change_taken_as_resolved": "22%"}, "refractive index": {"bar": "missed, with an error in a change of 11%, against a bar of 3.5% and 22% for predicting no change", "least_change_taken_as_resolved": "13%"}, "mean bond length": {"bar": "missed, with an error in a change of 2.7% among films, against a bar of 2% and 22% for predicting no change", "least_change_taken_as_resolved": "4%"}, "mean coordination number": {"bar": "missed, with an error in a change of 13% (15% among films), against a bar of 10% and 69% for predicting no change", "least_change_taken_as_resolved": "17%"}}, "failed": {"Tauc gap, between like materials": "an error in a change of 29%, against a bar of 9% and 24% for predicting no change"}}, "atoms_in_the_cell": {"Ge": 21, "S": 37, "Se": 42}, "density_g_per_cm3": 3.4, "youngs_modulus_gpa": 10.71, "mean_coordination": 2.42, "mean_bond_length_angstrom": 2.283, "formation_energy_ev_per_atom": -0.124, "static_dielectric_constant": 6.328, "refractive_index": 2.242, "tauc_gap_ev": 1.923, "bulk_modulus_gpa": 9.155, "shear_modulus_gpa": 4.103, "electronic_dielectric_constant": 5.119, "hse06_gap_between_levels_at_gamma_ev": 2.319, "failures": [], "structure_from_the_learned_potential": {"cubic_cell_side_angstrom": 14.271, "positions_angstrom": {"Ge": [[8.522, 2.528, 9.606], [9.688, 10.824, 0.188], [12.628, 3.842, 1.585], [2.227, 12.165, 4.59], [6.856, 3.699, 4.131], [11.899, 5.07, 6.903], [3.919, 11.599, 7.447], [1.193, 6.165, 7.905], [5.608, 9.497, 9.507], [12.824, 5.959, 10.048], [11.896, 11.591, 12.103], [12.465, 3.981, 12.341], [12.915, 0.461, 2.916], [1.895, 7.265, 0.667], [1.741, 13.433, 1.493], [6.141, 0.822, 11.369], [3.566, 5.004, 12.984], [13.334, 13.467, 5.631], [6.566, 4.788, 0.786], [0.144, 6.619, 3.559], [9.248, 4.914, 1.797]], "S": [[3.155, 3.095, 5.978], [9.244, 0.43, 9.774], [6.996, 7.704, 11.731], [4.311, 4.717, 5.906], [8.941, 3.222, 7.506], [3.677, 10.033, 10.517], [1.355, 7.673, 12.809], [2.732, 0.827, 2.616], [5.796, 4.944, 12.995], [3.595, 1.703, 13.448], [7.928, 6.553, 1.067], [3.806, 10.788, 5.372], [6.267, 4.214, 6.265], [2.833, 12.985, 13.877], [3.259, 13.879, 9.892], [11.136, 6.239, 8.628], [1.427, 11.542, 2.64], [7.464, 11.099, 0.213], [10.542, 10.603, 2.229], [11.275, 5.572, 1.186], [12.271, 9.51, 12.827], [5.641, 1.544, 13.449], [14.204, 7.7, 1.617], [0.161, 7.393, 9.453], [11.32, 6.286, 5.094], [7.226, 9.636, 11.039], [6.003, 11.157, 8.108], [8.188, 3.24, 0.773], [6.521, 1.537, 3.724], [3.549, 8.523, 1.544], [13.836, 3.475, 14.007], [0.624, 11.95, 6.132], [4.909, 13.27, 10.903], [2.856, 4.939, 8.915], [14.225, 1.008, 4.675], [9.163, 3.791, 11.379], [10.784, 12.642, 13.741]], "Se": [[2.612, 2.909, 8.226], [13.603, 3.738, 10.279], [14.055, 0.333, 8.748], [12.143, 13.676, 7.631], [14.17, 4.257, 3.33], [7.243, 13.076, 1.088], [13.434, 0.315, 10.946], [7.509, 9.884, 5.546], [11.968, 6.294, 12.206], [14.066, 12.43, 11.711], [11.768, 12.931, 3.959], [7.54, 12.661, 3.475], [11.072, 2.832, 7.066], [2.51, 4.982, 0.827], [8.731, 8.657, 7.084], [8.342, 14.257, 11.75], [10.132, 8.948, 13.08], [2.112, 7.874, 6.459], [2.197, 10.921, 13.508], [14.194, 4.478, 6.827], [4.15, 9.734, 14.092], [6.145, 2.494, 9.684], [7.635, 8.658, 3.557], [11.262, 2.028, 2.29], [11.49, 9.726, 9.199], [2.369, 6.747, 4.414], [10.562, 2.577, 12.553], [12.984, 7.714, 5.133], [3.222, 7.042, 11.82], [10.792, 9.914, 7.029], [5.165, 4.603, 2.695], [3.738, 13.954, 4.208], [9.93, 8.66, 3.014], [10.422, 11.586, 10.265], [5.636, 7.262, 8.605], [9.08, 4.473, 4.115], [3.713, 13.974, 7.709], [7.504, 6.576, 9.909], [13.913, 14.255, 0.834], [8.426, 0.39, 4.128], [2.366, 10.332, 8.769], [2.926, 3.031, 11.824]]}}, "structure_relaxed_by_dft": {"cubic_cell_side_angstrom": 14.332, "positions_angstrom": {"Ge": [[8.564, 2.65, 9.682], [9.748, 10.775, 0.216], [12.626, 3.818, 1.617], [2.316, 12.317, 4.701], [6.856, 3.611, 4.004], [11.987, 5.168, 7.063], [4.042, 11.717, 7.536], [1.267, 6.235, 7.954], [5.757, 9.548, 9.487], [13.026, 6.063, 10.165], [11.852, 11.657, 12.125], [12.57, 4.049, 12.414], [12.998, 0.466, 2.998], [1.872, 7.327, 0.686], [1.807, 13.544, 1.574], [6.204, 0.847, 11.444], [3.533, 5.011, 13.063], [13.432, 13.495, 5.714], [6.597, 4.809, 0.721], [0.092, 6.602, 3.581], [9.267, 4.974, 1.768]], "S": [[3.013, 2.996, 6.001], [9.315, 0.556, 9.827], [7.069, 7.431, 11.447], [4.27, 4.516, 5.783], [8.982, 3.404, 7.58], [3.884, 10.081, 10.614], [1.423, 7.788, 12.872], [2.78, 0.889, 2.719], [5.768, 4.856, 13.012], [3.672, 1.694, 13.58], [7.927, 6.607, 1.013], [3.896, 10.9, 5.453], [6.215, 3.92, 6.158], [2.829, 13.097, 13.963], [3.29, 14.041, 9.914], [11.279, 6.356, 8.794], [1.5, 11.667, 2.748], [7.508, 10.868, 0.172], [10.521, 10.597, 2.308], [11.327, 5.602, 1.223], [12.346, 9.569, 12.783], [5.722, 1.518, 13.554], [14.216, 7.7, 1.636], [0.278, 7.504, 9.516], [11.349, 6.295, 5.203], [7.48, 9.381, 10.919], [6.138, 11.348, 8.224], [8.266, 3.299, 0.693], [6.573, 1.523, 3.282], [3.456, 8.634, 1.643], [13.84, 3.377, 14.108], [0.72, 12.056, 6.269], [4.869, 13.408, 11.008], [2.995, 4.972, 8.83], [14.331, 0.982, 4.752], [9.217, 3.929, 11.436], [10.785, 12.638, 13.844]], "Se": [[2.615, 2.921, 8.292], [13.778, 3.825, 10.38], [14.019, 0.459, 8.817], [12.173, 13.784, 7.676], [14.178, 4.245, 3.36], [7.075, 12.835, 1.011], [13.427, 0.341, 11.027], [7.43, 9.904, 5.613], [12.198, 6.381, 12.346], [14.037, 12.509, 11.765], [11.918, 12.923, 3.999], [7.373, 12.606, 3.403], [11.107, 2.943, 7.211], [2.476, 5.031, 0.84], [8.698, 8.703, 7.124], [8.444, 0.093, 11.813], [10.277, 8.889, 13.207], [2.139, 7.907, 6.436], [2.211, 11.006, 13.595], [14.278, 4.591, 6.879], [4.119, 9.809, 14.249], [6.17, 2.519, 9.773], [7.577, 8.682, 3.603], [11.29, 1.996, 2.386], [11.396, 9.794, 9.261], [2.327, 6.662, 4.451], [10.64, 2.693, 12.57], [12.962, 7.763, 5.091], [3.311, 7.103, 11.968], [10.777, 9.941, 7.065], [5.167, 4.582, 2.612], [3.859, 14.064, 4.244], [9.847, 8.65, 3.059], [10.31, 11.646, 10.347], [5.454, 7.427, 8.401], [9.031, 4.537, 4.095], [3.818, 14.098, 7.74], [7.298, 6.409, 9.52], [14.047, 0.079, 0.929], [8.386, 0.281, 3.837], [2.549, 10.406, 8.893], [2.906, 2.987, 11.961]]}}, "run_times": ["melt and quench on a learned NEP in LAMMPS, and an anneal on PET-MAD-S 1.6, 6 runs (100 atoms): 979 to 1,046 s each on 4 vCPUs (AMD EPYC).", "r²SCAN+rVV10 relaxation in VASP, 6 runs (100 atoms): 291 to 3,362 s each on 16 vCPUs (AMD EPYC, Intel Xeon).", "r²SCAN response to a field in VASP, 4 runs (100 atoms): 950 to 3,605 s each on 16 vCPUs (AMD EPYC, Intel Xeon).", "r²SCAN+rVV10 force constants in VASP, 4 runs (100 atoms): 638 to 1,057 s each on 16 vCPUs (AMD EPYC).", "r²SCAN+rVV10 elastic constants in VASP, 6 runs (100 atoms): 756 to 1,438 s each on 16 vCPUs (AMD EPYC, Intel Xeon).", "HSE06 levels in VASP, 4 runs (100 atoms): 134 to 178 s each on 16 vCPUs (Intel Xeon).", "r²SCAN optical spectrum in VASP, 4 runs (100 atoms): 353 to 997 s each on 16 vCPUs (AMD EPYC, Intel Xeon)."]}